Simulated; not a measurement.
{"formula": "FeAl", "space_group": "P4/mmm", "property": "the elastic constants, and the bulk, shear and Young's moduli, in a hybrid", "method": {"name": "small strains in a hybrid, starting from the crystal as relaxed in r²SCAN0", "program": "dft", "run_in": "r²SCAN0", "in_general": "The crystal is strained slightly along each independent direction, in the hybrid that relaxed it and its own magnetic order. Each cell's atoms are relaxed on a coarse k-mesh, and r²SCAN's change of stress on a fine one corrects for that, except in a magnetic or correlated insulator, or where a strain nearly closes r²SCAN's gap. The moduli are Hill's means at 0 K. The DFT code relaxes the crystal and each strained cell's atoms, and gives the stresses. Our own scripts combine them and fit the constants."}, "caution": "Some of these results are doubtful; see the notes after them.", "values": {"bulk_modulus_in_GPa": null, "shear_modulus_in_GPa": null, "Young's_modulus_in_GPa": null}, "structure": {"cell": {"a": 3.155, "c": 2.716}, "sites": [["Fe", "1a", 0, 0, 0], ["Al", "1d", 0.5, 0.5, 0.5]], "relaxed_in": "r²SCAN0", "starting_structure": "a measured one from the Crystallography Open Database"}, "notes_on_the_results": {"notes": ["There are no reliable elastic constants in r²SCAN0. A strained cell lies 2.3 meV per atom lower than it would if its stress were linear in the strain, so the stresses give no reliable elastic constants. That can happen where a strain lets an open shell's orbitals or spins settle into another state, or where the crystal is near an instability.", "A linear fit to the stresses all the same gives, in GPa, C₁₁ = 96.2, C₁₂ = 201, C₁₃ = 58.5, C₃₃ = 260, C₄₄ = 46.6, C₆₆ = 152 (atoms relaxed under strains of about 2%, x along a and y in the plane of a and b). By those the crystal would be mechanically unstable. These numbers may be far off, and don't count as results."]}, "run_times": {"this_calculation": ["r²SCAN relaxation in a fixed cell for the elastic constants, 5 runs (4 atoms, 7,803 k-points, spin-polarised, 1 step): 15 to 52 s each on 16 vCPUs, summing to 2.6 min.", "r²SCAN0 relaxation in a fixed cell for the elastic constants, 5 runs (4 atoms, 432 k-points, spin-polarised, 1 step): 82 s to 5.3 min each on 16 vCPUs (Intel Xeon), summing to 14 min.", "r²SCAN single point for the elastic constants, 9 runs (4 atoms, spin-polarised): from 7 s (432 k-points) to 17 s (686 k-points) on 4 vCPUs (Intel Xeon), summing to 1.8 min.", "r²SCAN single point for the elastic constants, 5 runs (4 atoms, 7,803 k-points, spin-polarised): 12 to 31 s each on 16 vCPUs, summing to 1.7 min.", "r²SCAN0 single point for the elastic constants, 4 runs (4 atoms, 686 k-points, spin-polarised): 2.1 to 4.8 min each on 16 vCPUs, summing to 12 min.", "Together these used 8.2 vCPU-hours."]}}